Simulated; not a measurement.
{"material": "amorphous Sb₃₃Ge₂₇Te₄₀", "nominal_atomic_percent": {"Ge": 27.0, "Sb": 33.0, "Te": 40.0}, "how_its_cells_were_made": "A learned potential (a NEP) cooled 6 melts of about 100 atoms (starting temperature 1200 K) at 0.7 to 2.1 K/ps, under 0.3 GPa, and another, PET-MAD, annealed them. VASP, in r²SCAN+rVV10 without spin, then relaxed each glass's atoms and volume at 0 K. The melts were cooled under a load, which was chosen to bring six trial glasses near their measured densities. So fast a quench leaves more disorder than a real glass has, and the composition may really crystallise or unmix.", "cell": "Number 1 of 6. One cell's values scatter about the glass's.", "atoms_in_the_cell": {"Ge": 26, "Sb": 32, "Te": 39}, "structure": {"method": "A learned potential's quench, last relaxed in r²SCAN+rVV10 by our DFT code.", "cubic_cell_side_angstrom": 14.543, "positions_angstrom": {"Ge": [[11.77, 5.22, 1.16], [1.13, 12.72, 5.42], [12.53, 5.58, 3.5], [1.11, 7.16, 10.83], [8.66, 12.78, 0.03], [8.69, 1.8, 12.08], [14.05, 0.87, 14.43], [1.98, 13.39, 3.18], [7.8, 3.35, 10.12], [1.24, 4.72, 11.38], [0.29, 8.32, 4.71], [6.56, 10.98, 12.08], [14.53, 9.9, 13.21], [5.77, 12.94, 9.14], [7.9, 10.4, 14.09], [13.39, 4.63, 12.08], [7.69, 5.46, 14.53], [1.8, 1.3, 2.73], [11.5, 5.27, 10.46], [11.46, 3.0, 0.14], [9.4, 6.73, 10.08], [13.0, 2.19, 12.6], [10.62, 12.79, 3.77], [5.24, 3.03, 14.24], [6.16, 6.51, 8.03], [4.17, 2.7, 8.71]], "Sb": [[9.99, 11.02, 5.81], [11.07, 0.81, 11.29], [13.12, 3.9, 6.9], [7.36, 9.59, 2.15], [5.09, 6.97, 10.43], [7.09, 1.04, 5.75], [2.74, 5.3, 2.23], [8.51, 5.31, 8.01], [0.05, 1.34, 10.28], [9.99, 9.0, 13.13], [3.42, 9.84, 1.12], [10.59, 10.89, 10.95], [4.37, 0.04, 5.66], [10.31, 7.04, 6.39], [1.66, 13.89, 13.66], [2.59, 11.26, 10.79], [2.96, 13.39, 8.75], [5.51, 5.93, 3.1], [12.41, 14.06, 1.71], [0.92, 10.06, 8.71], [4.43, 4.84, 6.88], [12.63, 10.23, 6.78], [12.84, 12.53, 8.49], [6.29, 8.74, 6.59], [4.65, 13.51, 2.97], [5.66, 0.04, 11.94], [11.22, 12.9, 13.9], [10.15, 13.28, 7.58], [7.45, 0.61, 14.14], [10.47, 0.57, 5.27], [4.86, 10.5, 3.52], [0.12, 14.41, 7.3]], "Te": [[0.22, 5.11, 4.81], [3.48, 5.05, 14.09], [13.57, 6.28, 14.13], [8.19, 12.82, 2.67], [11.84, 10.3, 0.29], [2.46, 8.46, 12.64], [2.21, 7.54, 8.41], [9.6, 6.76, 1.42], [2.9, 11.29, 6.78], [1.01, 11.75, 1.39], [13.9, 11.09, 4.38], [6.71, 1.36, 8.59], [5.33, 10.14, 9.87], [5.14, 4.02, 10.9], [1.46, 7.92, 2.07], [4.05, 8.09, 4.95], [10.34, 1.45, 1.93], [14.52, 12.39, 11.88], [6.86, 3.6, 1.84], [13.31, 1.06, 5.02], [8.27, 12.68, 10.84], [2.56, 2.21, 5.05], [0.97, 3.63, 8.87], [3.84, 1.06, 1.03], [10.66, 4.51, 5.03], [9.63, 4.08, 13.11], [10.93, 2.89, 9.25], [7.56, 7.12, 11.89], [9.61, 9.11, 8.92], [12.33, 8.16, 3.67], [5.64, 7.68, 0.78], [0.16, 2.86, 1.47], [6.62, 3.92, 5.41], [4.74, 12.34, 13.42], [6.79, 12.59, 6.68], [12.7, 6.37, 8.31], [13.5, 8.79, 10.9], [2.6, 1.16, 11.56], [8.01, 7.67, 4.63]]}}, "density": {"method": "The volume that VASP's r²SCAN+rVV10 gave after the learned potential's quench.", "known_error": "It was about 4% under the measured density in 32 chalcogenide glasses and films.", "g_per_cm3": 5.81}, "thermal_conductivity": {"method": "Calculated by the harmonic theory of Allen and Feldman, in r²SCAN+rVV10 without spin, by our plane-wave PAW DFT code. That relaxed the cell's atoms again at its volume, to 0.003 eV/Å, and found its force constants by perturbation theory, at 300 eV and Γ. They were interpolated to 4×4×4 wavevectors. The long-ranged forces of the Born charges are left out in this cell, where the filled and empty levels at that k-point, which may be a defect's, lie within 0.5 eV, and the levels there are smeared by 0.05 eV. A mode's diffusivity sums its couplings to the others by the heat flux, and we gave that sum's delta function a Gaussian's standard deviation of 0.31 meV, which is four spacings of the lower half of the modes. The modes have Bose–Einstein statistics, and the structure is frozen at every temperature. Anharmonicity, the long free paths of sound waves, any electrons' heat and a film's interfaces are left out.", "known_error": "It usually reads low, and it failed its check on changes. For about 35 chalcogenide glasses and films at room temperature, it gave a median of about 0.75 of the measured value, and 0.6 to 1.15 for eight in ten. Most bulk selenides read about 0.7, as did Ge₂Sb₂Te₅, the best-measured film, while one laboratory's films and two Te-rich glasses mostly read high. It followed the changes among bulk Ge–Ga–Se glasses, but among like tellurides it did worse than assuming none. Other temperatures are unchecked, and many such glasses soften or crystallise below 600 K.", "at_300_k_w_per_m_k": 0.162, "along_x_y_and_z_at_300_k_w_per_m_k": [0.153, 0.157, 0.176], "by_temperature_w_per_m_k": {"100 K": 0.152, "150 K": 0.158, "200 K": 0.16, "250 K": 0.161, "300 K": 0.162, "400 K": 0.163, "500 K": 0.163, "600 K": 0.163}}, "notes_on_the_results": {"remarks": ["1 of the 6 melts showed Bragg peaks at first, and ended amorphous only when cooled again, faster."]}, "run_times": ["r²SCAN+rVV10 relaxation, perturbation theory and Allen–Feldman sums in our DFT code (97 atoms): 1,017 s on 16 vCPUs (AMD EPYC)."]}